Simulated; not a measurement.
{"material": "amorphous SiO₂/largely crystalline HfO₂ with an oxide layer of 75% Lu and 25% V", "family": "dipole layers between amorphous silica and largely crystalline hafnia", "design": {"dopant": "Lu", "codopant": "V", "share": 25}, "added_cations_1e14_per_cm2": {"Lu": 5.44, "V": 1.81}, "method": "Learned potentials made this structure. NEP89 quenched the two films, and PET-MAD relaxed them, and then, with every mass set to 25 u, melted the middle of the stack at 5000 K, held it at 3200 K for 4.5 ps, cooled it to 1400 K in 9 ps and then to 100 K, and relaxed it. r²SCAN at 500 eV (PAW, Γ point, dipole correction) then relaxed it for up to 12 steps, towards 0.12 eV/Å. Atoms tagged 0 stayed where the potentials put them, and those tagged 2 moved as one body. The undoped stacks' and crystalline oxides' values were calculated beforehand in the DFT code, with the same PAW files. A threshold shift is the vacuum step of a blank, which is the same stack with a layer of HfO₂, less this stack's.", "check_against_measurements": "This method missed its check: for six elements, differences between mean shifts were 0.32 V off, where 0.25 was allowed and predicting no change gives 0.44. That supports a large change's direction, and not its size. The other quantities are unchecked. No measured shift was compared for Lu. No measured shift was compared for V.", "limits": "There is no silicon channel, gate metal or fixed charge, and the layer was put at the interface by hand. The potentials have no explicit long-range electrostatics. PET-MAD's energies favour large dipoles more than r²SCAN's do, so it probably exaggerates differences between layers. The slab's free faces can set its gap. The melt's height is fixed by an assumed volume for each oxide, which the added thickness mostly repeats.", "note": "This is one small glass. Its step scatters from glass to glass by 0.6 to 1.2 V, depending on the layer, so only the mean of many is a prediction. A state's shares are as the DFT code divides it among the atoms, and another division would give other shares.", "zero_of_the_shifts": "The blank only adds HfO₂ to HfO₂, which should shift nothing, yet its vacuum step lies 0.26 ± 0.05 V from that of the stack with no layer, for an unknown cause. So the zero of these shifts is unsure by about that much, and those from the blank were mostly more negative than the measured ones. This layer's mean shift is negative from the blank and positive from the stack with no layer, so the calculation doesn't show which way it moves a threshold.", "threshold_shift_of_all_cells_V": {"mean": -0.107, "standard_error": 0.081, "cells": 127, "mean_from_the_stack_with_no_layer": 0.166}, "r2SCAN": {"vacuum_step_hafnia_less_silica_eV": 0.245, "slab_gap_eV": 2.799, "highest_filled_state_shares": {"O": 0.95, "Si": 0.0, "Hf": 0.04, "Lu": 0.01, "V": 0.0}, "lowest_empty_state_shares": {"O": 0.26, "Si": 0.0, "Hf": 0.01, "Lu": 0.02, "V": 0.7}, "threshold_shift_V": -1.262, "largest_force_left_eV_per_angstrom": 0.06, "dopants": {"Lu": {"effective_coordination_number": 5.14, "oxygen_bond_angstrom": 2.194, "share_of_its_oxygens_on_Si": 0.38, "share_of_its_oxygens_on_Hf": 0.52}, "V": {"effective_coordination_number": 3.72, "oxygen_bond_angstrom": 1.733, "share_of_its_oxygens_on_Si": 0.0, "share_of_its_oxygens_on_Hf": 0.25}}, "Si_O_Si_bridges": 43, "oxygens_on_one_Si": 10, "O_O_bonds": 0}, "structure_from_the_learned_potentials": {"cell_angstrom": [10.5, 10.5, 30.0], "elements": "O Si O O O Si Si Si Si O O Si O O O O Si O O O O O O Si O Si O O O O O Si O O O O Si O O Si O O Si O Si Si O O O Si Si Si Si O Si Si O Si O O O Si Si O O O O O O O O O O Hf O O O Hf Hf Hf O O O Hf O O O O Hf Hf Hf Hf O Hf Hf O O O O O Hf Hf O O O Hf Hf Hf O O O O O O O Hf O O O O O O O Hf O O Hf Hf Hf O O Hf O O O O Hf O O O O O O Hf O Lu Lu Lu Lu O V O Lu O V O O O O O O O O Lu O O", "tags": "1001110111111100000110001101011101111010101110000101000111010000011100012222111221212111111121221122212122212222111211122112121221112211221122121111111111111111111111", "positions_angstrom": [[6.545, 10.182, 12.251], [4.524, 10.298, 6.158], [1.972, 4.996, 6.704], [2.952, 0.206, 9.847], [2.45, 2.831, 10.332], [1.254, 3.135, 15.869], [3.104, 3.962, 7.274], [1.692, 6.927, 11.642], [5.876, 8.818, 11.666], [0.88, 8.045, 10.73], [8.333, 6.538, 13.022], [2.625, 1.872, 13.524], [1.8, 5.426, 10.945], [8.066, 2.662, 10.433], [4.598, 0.019, 7.796], [3.506, 0.895, 5.495], [0.924, 6.164, 7.169], [7.426, 4.479, 6.551], [9.435, 8.549, 8.868], [0.971, 7.215, 13.063], [9.119, 1.125, 12.372], [1.912, 10.171, 7.099], [0.801, 6.593, 8.738], [9.848, 1.529, 6.502], [9.467, 0.518, 16.209], [7.977, 6.463, 11.499], [3.828, 8.836, 5.934], [5.75, 3.12, 12.996], [4.62, 3.964, 6.607], [2.157, 4.478, 15.98], [8.134, 8.618, 16.651], [10.313, 7.443, 9.659], [3.237, 8.404, 8.452], [1.756, 2.094, 17.035], [4.669, 5.56, 13.489], [7.203, 7.943, 11.199], [1.97, 1.319, 10.613], [7.57, 10.186, 7.751], [6.872, 6.691, 18.761], [2.565, 8.672, 6.978], [0.314, 1.503, 10.32], [9.697, 3.078, 6.909], [4.534, 4.109, 12.727], [5.227, 8.122, 12.984], [4.038, 7.033, 13.285], [2.15, 1.126, 6.378], [9.974, 0.565, 7.815], [9.91, 5.659, 6.785], [6.497, 2.114, 7.138], [2.928, 4.367, 10.31], [7.138, 0.727, 6.568], [9.247, 1.572, 10.842], [8.919, 4.444, 7.257], [8.658, 4.427, 8.875], [4.135, 9.626, 9.081], [7.406, 4.064, 9.804], [5.093, 9.122, 10.267], [1.394, 7.646, 14.622], [6.092, 4.233, 8.753], [3.243, 7.282, 11.886], [2.488, 2.455, 7.274], [8.942, 10.105, 8.633], [6.124, 3.7, 7.21], [1.508, 7.546, 6.495], [8.492, 1.073, 5.723], [7.165, 5.164, 10.968], [8.672, 0.136, 10.135], [9.279, 6.582, 10.531], [3.309, 4.565, 8.739], [6.03, 0.002, 5.622], [0.724, 1.404, 5.645], [4.296, 4.513, 11.157], [3.629, 2.608, 22.687], [5.379, 3.724, 22.969], [0.132, 5.135, 22.487], [5.372, 5.095, 24.438], [3.351, 4.212, 18.742], [7.157, 0.18, 20.357], [7.144, 5.43, 20.383], [7.132, 1.142, 24.078], [7.129, 10.385, 22.496], [8.883, 1.292, 20.645], [1.878, 10.345, 24.45], [5.423, 2.768, 18.997], [7.126, 7.859, 22.679], [5.325, 9.264, 20.911], [1.83, 9.216, 20.804], [0.619, 9.477, 18.486], [1.985, 7.909, 19.013], [3.662, 0.174, 20.351], [0.116, 5.477, 20.419], [1.893, 2.697, 19.112], [3.617, 5.135, 22.487], [8.918, 2.734, 19.222], [8.882, 3.723, 22.971], [8.875, 5.098, 24.439], [1.899, 1.247, 20.542], [5.379, 3.972, 20.645], [8.884, 10.346, 24.448], [5.379, 10.346, 24.451], [5.376, 8.976, 22.978], [3.624, 5.38, 20.403], [3.626, 10.384, 22.495], [3.675, 9.268, 18.858], [0.131, 2.608, 22.689], [3.622, 6.386, 24.072], [1.879, 3.726, 22.975], [0.153, 0.046, 20.317], [0.13, 10.386, 22.491], [0.125, 7.86, 22.682], [5.383, 2.288, 24.498], [1.871, 7.539, 24.502], [8.931, 3.969, 20.834], [5.389, 6.538, 20.78], [5.425, 1.259, 20.555], [3.63, 1.139, 24.078], [5.479, 4.044, 17.252], [7.38, 5.017, 15.543], [1.966, 6.835, 17.216], [1.882, 2.288, 24.505], [5.377, 7.536, 24.5], [8.821, 6.494, 20.55], [8.996, 9.268, 20.662], [7.124, 6.389, 24.067], [0.059, 1.575, 18.836], [7.122, 5.134, 22.483], [5.377, 8.028, 19.327], [8.877, 8.976, 22.975], [0.131, 1.137, 24.079], [0.139, 6.861, 18.861], [1.931, 6.524, 20.556], [0.285, 5.592, 17.065], [7.133, 2.609, 22.684], [8.872, 7.538, 24.499], [5.647, 6.514, 16.61], [1.866, 3.971, 20.838], [1.875, 8.976, 22.975], [3.624, 7.859, 22.688], [7.177, 1.69, 18.785], [3.714, 1.672, 18.83], [1.876, 5.096, 24.449], [8.88, 2.289, 24.505], [7.445, 4.226, 18.728], [0.125, 6.39, 24.072], [6.844, 0.412, 15.384], [0.937, 0.09, 16.684], [8.643, 9.619, 12.235], [3.712, 5.54, 16.958], [8.54, 6.914, 15.096], [8.686, 9.099, 14.225], [8.242, 10.004, 15.678], [0.185, 6.748, 15.32], [8.695, 7.89, 18.791], [10.3, 3.773, 16.143], [6.78, 5.301, 17.055], [3.834, 6.744, 18.836], [6.942, 9.312, 18.924], [3.129, 3.39, 13.163], [1.388, 2.129, 14.565], [2.06, 1.074, 12.213], [3.849, 1.017, 14.109], [3.042, 7.25, 14.565], [8.824, 6.143, 17.159], [5.833, 1.195, 13.716], [0.201, 4.204, 18.789], [1.285, 9.141, 15.173]]}, "structure_after_r2SCAN": {"cell_angstrom": [10.5, 10.5, 30.0], "elements": "O Si O O O Si Si Si Si O O Si O O O O Si O O O O O O Si O Si O O O O O Si O O O O Si O O Si O O Si O Si Si O O O Si Si Si Si O Si Si O Si O O O Si Si O O O O O O O O O O Hf O O O Hf Hf Hf O O O Hf O O O O Hf Hf Hf Hf O Hf Hf O O O O O Hf Hf O O O Hf Hf Hf O O O O O O O Hf O O O O O O O Hf O O Hf Hf Hf O O Hf O O O O Hf O O O O O O Hf O Lu Lu Lu Lu O V O Lu O V O O O O O O O O Lu O O", "tags": "1001110111111100000110001101011101111010101110000101000111010000011100012222111221212111111121221122212122212222111211122112121221112211221122121111111111111111111111", "positions_angstrom": [[6.71, 10.118, 12.194], [4.524, 10.298, 6.158], [1.972, 4.996, 6.704], [2.961, 0.181, 9.804], [2.418, 2.798, 10.299], [1.789, 2.763, 15.925], [3.104, 3.962, 7.274], [1.774, 6.884, 11.625], [5.968, 8.809, 11.61], [0.924, 8.017, 10.74], [8.379, 6.426, 13.054], [3.039, 1.713, 13.469], [1.837, 5.374, 10.947], [8.106, 2.642, 10.425], [4.598, 0.019, 7.796], [3.506, 0.895, 5.495], [0.924, 6.164, 7.169], [7.426, 4.479, 6.551], [9.435, 8.549, 8.868], [1.101, 7.161, 13.063], [9.002, 1.072, 12.426], [1.912, 10.171, 7.099], [0.801, 6.593, 8.738], [9.848, 1.529, 6.502], [9.812, 0.189, 16.312], [8.025, 6.41, 11.531], [3.828, 8.836, 5.934], [6.038, 3.104, 12.792], [4.62, 3.964, 6.607], [2.698, 4.098, 16.016], [8.505, 8.241, 16.565], [10.33, 7.446, 9.676], [3.237, 8.404, 8.452], [2.32, 1.709, 17.058], [4.917, 5.503, 13.298], [7.278, 7.886, 11.185], [2.023, 1.277, 10.645], [7.57, 10.186, 7.751], [7.423, 6.18, 18.776], [2.565, 8.672, 6.978], [0.337, 1.406, 10.489], [9.697, 3.078, 6.909], [4.761, 4.027, 12.6], [5.309, 8.103, 12.9], [4.2, 6.941, 13.154], [2.15, 1.126, 6.378], [9.974, 0.565, 7.815], [9.91, 5.659, 6.785], [6.497, 2.114, 7.138], [2.952, 4.316, 10.304], [7.138, 0.727, 6.568], [9.234, 1.528, 10.904], [8.919, 4.444, 7.257], [8.658, 4.427, 8.875], [4.135, 9.626, 9.081], [7.413, 4.041, 9.806], [5.162, 9.141, 10.224], [1.647, 7.433, 14.626], [6.092, 4.233, 8.753], [3.344, 7.204, 11.784], [2.488, 2.455, 7.274], [8.942, 10.105, 8.633], [6.124, 3.7, 7.21], [1.508, 7.546, 6.495], [8.492, 1.073, 5.723], [7.195, 5.145, 10.958], [8.7, 0.122, 10.138], [9.331, 6.566, 10.565], [3.309, 4.565, 8.739], [6.03, 0.002, 5.622], [0.724, 1.404, 5.645], [4.372, 4.406, 11.056], [4.235, 2.088, 22.714], [5.985, 3.205, 22.995], [0.738, 4.615, 22.514], [5.979, 4.576, 24.464], [3.949, 3.715, 18.769], [7.759, -0.315, 20.399], [7.733, 4.926, 20.406], [7.738, 0.622, 24.105], [7.736, 9.865, 22.523], [9.492, 0.801, 20.659], [2.484, 9.826, 24.477], [6.002, 2.242, 19.041], [7.733, 7.339, 22.706], [5.925, 8.774, 20.942], [2.426, 8.714, 20.828], [1.122, 8.96, 18.547], [2.563, 7.42, 19.047], [4.243, -0.328, 20.389], [0.696, 4.978, 20.448], [2.487, 2.222, 19.155], [4.224, 4.616, 22.514], [9.513, 2.243, 19.231], [9.489, 3.204, 22.998], [9.482, 4.578, 24.465], [2.47, 0.748, 20.561], [5.986, 3.471, 20.657], [9.491, 9.826, 24.475], [5.986, 9.826, 24.478], [5.983, 8.456, 23.005], [4.22, 4.886, 20.442], [4.232, 9.864, 22.521], [4.258, 8.771, 18.905], [0.738, 2.089, 22.716], [4.229, 5.867, 24.099], [2.486, 3.206, 23.002], [0.732, -0.462, 20.365], [0.737, 9.866, 22.517], [0.732, 7.34, 22.709], [5.989, 1.769, 24.525], [2.478, 7.019, 24.529], [9.529, 3.464, 20.853], [5.979, 6.045, 20.824], [6.014, 0.764, 20.583], [4.237, 0.619, 24.105], [6.08, 3.543, 17.287], [8.018, 4.478, 15.564], [2.546, 6.404, 17.223], [2.488, 1.768, 24.532], [5.983, 7.016, 24.527], [9.398, 6.001, 20.556], [9.579, 8.768, 20.709], [7.73, 5.869, 24.094], [0.647, 1.046, 18.813], [7.728, 4.615, 22.51], [5.961, 7.535, 19.372], [9.484, 8.457, 23.001], [0.738, 0.617, 24.105], [0.72, 6.361, 18.885], [2.52, 6.021, 20.567], [0.839, 5.199, 17.078], [7.74, 2.09, 22.711], [9.479, 7.018, 24.526], [6.268, 6.01, 16.559], [2.476, 3.468, 20.864], [2.481, 8.457, 23.002], [4.231, 7.339, 22.715], [7.768, 1.198, 18.822], [4.292, 1.168, 18.864], [2.482, 4.577, 24.476], [9.487, 1.769, 24.532], [8.086, 3.749, 18.723], [0.732, 5.87, 24.099], [7.258, 0.102, 15.266], [1.289, -0.225, 16.862], [8.788, 9.476, 12.248], [4.31, 5.067, 17.036], [8.924, 6.554, 15.146], [9.166, 8.894, 14.172], [8.634, 9.688, 15.658], [0.606, 6.376, 15.33], [9.261, 7.405, 18.81], [10.83, 3.375, 16.217], [7.386, 4.788, 17.066], [4.425, 6.251, 18.868], [7.534, 8.818, 18.965], [3.413, 3.27, 13.125], [1.873, 1.822, 14.592], [2.323, 0.978, 12.196], [4.366, 0.926, 13.892], [3.259, 7.084, 14.456], [9.358, 5.766, 17.165], [6.373, 1.219, 13.64], [0.798, 3.721, 18.816], [1.522, 8.871, 15.286]]}, "run_times": ["melt and quench of 2 cells with the learned potential PET-MAD, 64 runs (166 atoms): 2,154 to 5,784 s each on 4 vCPUs (AMD EPYC, Intel Xeon).", "r²SCAN relaxation, 128 runs (166 atoms): 105 to 1,331 s each on 16 vCPUs (AMD EPYC, Intel Xeon).", "HSE06 single point, 4 runs (166 atoms): 448 to 877 s each on 16 vCPUs (AMD EPYC, Intel Xeon)."]}